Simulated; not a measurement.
{"formula": "TlScS2", "space_group": "P6_3/mmc", "property": "Seebeck coefficient against doping and temperature", "of": {"carriers": "electrons"}, "method": {"name": "Boltzmann equation at a constant relaxation time, on HSE06's bands with spin–orbit coupling, as our own script fitted them to its levels and r²SCAN's", "program": "The DFT code and BoltzTraP2 26.3.1", "known_error": "In our tests on 16 doped crystals with gaps under 1 eV in r²SCAN, it missed 66 measured coefficients by 20 μV/K in the median, and nine in ten by under 70. Our checks add no k-points between the lines that a note describes, so a value can occasionally be off by several times what they show, above all where many bands cross near an edge, as in a supercell."}, "notes": ["Each mass is that of one parabolic band with as many electrons and the same conductivity or Seebeck coefficient.", "The values without an axis are for grains of all orientations side by side.", "While one sign of carrier conducts, the coefficient depends on how the relaxation time changes with energy, and not on its length. The second set of values has scattering in proportion to the density of states, which in doped crystals missed measurements by more, nearly always falling short, and sometimes had the wrong sign.", "Doping only moves the Fermi level in the static crystal's bands, which is crude at 10²¹ per cm³. Phonon drag and polarons are left out, and whether the crystal can be so doped or so heated isn't calculated.", "The remaining notes are on the crystal's structure and ground state.", "With spin–orbit coupling a gap in r²SCAN is usually too narrow, so it needn't be nearer the real one than the gap without."], "caution": "Some of these results are doubtful; see the notes after them.", "structure": {"cell": {"a": 3.785, "c": 14.961}, "sites": [["Tl", "2c", "1/3", "2/3", 0.25], ["Sc", "2a", 0, 0, 0], ["S", "4f", "1/3", "2/3", 0.5945]], "relaxed_in": "r²SCAN", "starting_structure": "a calculated one from the Materials Project"}, "values": {"net_doping_per_cm3": [1e+18, 1e+19, 1e+20, 1e+21], "seebeck_coefficient_microvolt_per_K": {"300 K": [-627, -430, -245, -86], "600 K": [-719, -521, -324, -137], "900 K": [-750, -563, -366, -173]}, "seebeck_coefficient_with_scattering_by_density_of_states_microvolt_per_K": {"300 K": [-508, -313, -143, -81], "600 K": [-662, -465, -276, -138], "900 K": [-584, -540, -347, -175]}, "seebeck_coefficient_by_axis_microvolt_per_K": {"a": {"300 K": [-635, -438, -253, -94], "600 K": [-728, -530, -333, -144], "900 K": [-765, -571, -374, -180]}, "c": {"300 K": [-602, -405, -218, -45], "600 K": [-678, -479, -282, -91], "900 K": [-663, -515, -318, -124]}}, "conductivity_over_relaxation_time_1e18_per_ohm_m_s": {"300 K": [0.029, 0.28, 2.7, 22], "600 K": [0.023, 0.23, 2.3, 20], "900 K": [0.021, 0.21, 2.1, 19]}, "conductivity_over_relaxation_time_by_axis_1e18_per_ohm_m_s": {"a": {"300 K": [0.033, 0.32, 3.1, 27], "600 K": [0.028, 0.28, 2.8, 26], "900 K": [0.027, 0.27, 2.7, 26]}, "c": {"300 K": [0.02, 0.2, 1.9, 11], "600 K": [0.012, 0.12, 1.2, 8.3], "900 K": [0.0095, 0.092, 0.89, 7.0]}}, "undoped_seebeck_coefficient_microvolt_per_K": {"600 K": 575, "900 K": 392}, "undoped_seebeck_coefficient_with_scattering_by_density_of_states_microvolt_per_K": {"600 K": 1061, "900 K": 712}, "undoped_seebeck_coefficient_by_axis_microvolt_per_K": {"a": {"600 K": 60, "900 K": 33}, "c": {"600 K": 969, "900 K": 687}}, "undoped_conductivity_over_relaxation_time_1e18_per_ohm_m_s": {"600 K": 3.7e-05, "900 K": 0.0041}, "undoped_conductivity_over_relaxation_time_by_axis_1e18_per_ohm_m_s": {"a": {"600 K": 2.4e-05, "900 K": 0.0028}, "c": {"600 K": 6.3e-05, "900 K": 0.0067}}, "undoped_carriers_of_each_sign_per_cm3": {"600 K": 370000000000000.0, "900 K": 4.3e+16}, "fermi_level_above_the_conduction_band_bottom_eV": {"300 K": [-0.11, -0.05, 0.01, 0.11], "600 K": [-0.3, -0.18, -0.06, 0.1], "900 K": [-0.5, -0.32, -0.14, 0.07]}, "conductivity_mass_in_electron_masses": {"300 K": [0.99, 0.99, 1.0, 1.3], "600 K": [1.2, 1.2, 1.3, 1.4], "900 K": [1.4, 1.4, 1.4, 1.4]}, "seebeck_mass_in_electron_masses": {"300 K": [2.8, 2.8, 3.0, 3.0], "600 K": [2.9, 2.9, 2.9, 2.7], "900 K": [2.7, 2.7, 2.6, 2.5]}, "highest_power_factor_over_relaxation_time_1e10_W_per_m_K2_s": {"300 K": 21, "600 K": 39, "900 K": 58}, "doping_at_that_power_factor_per_cm3": {"300 K": 4e+20, "600 K": 6e+20, "900 K": 1e+21}, "seebeck_coefficient_at_that_power_factor_microvolt_per_K": {"300 K": -152, "600 K": -173, "900 K": -173}, "gap_of_these_bands_eV": 1.27}, "ground_state": {"method": "r²SCAN", "program": "dft", "energy_above_hull_meV_per_atom": 0, "magnetic_order": "none"}, "notes_on_the_results": {"notes": ["The bands are r²SCAN's, corrected by a fit to HSE06's own levels at 40 k-points. Near the edges the fit misses a point that is left out of it by about 5 meV, on average.", "The bands have a gap of 1.27 eV.", "The sums count the calculated bands' states within 1.2 eV of the band edges, with BoltzTraP2's limit on the Fermi function's argument (fd._FD_XMAX) set to 60. For the second set, our script finds the mean squared velocity at each energy in bins of 0.005 meV, on up to eight randomly shifted k-meshes.", "BoltzTraP2 interpolated the bands from 230 k-points that symmetry leaves distinct, and misses further points near the edges by about 1 meV. The crystal's lattice planes lie up to 15.0 Å apart, so each k-point near a band edge was put on a line of 12 across the zone, at right angles to those planes. As a check, the sums were repeated with lines of half as many, and with a Fourier series that is smoother from one line to the next, each time with other random shifts. That changes the given tables of Seebeck coefficients and conductivities by 4% or less, with a coefficient's size taken as at least 86 μV/K and at most 500.", "The undoped crystal's own electrons and holes change the coefficient by 10 μV/K or more up to 10¹⁸ per cm³ at 900 K, and the second set's often at heavier doping and lower temperature too. Those values hang on the gap, and on giving electrons and holes the same relaxation time.", "The undoped values hang on the gap, and the coefficient above all on the assumption that electrons and holes have the same relaxation time. At 600 and 900 K they hold only for a perfect crystal, since a real one's defects can outnumber so few carriers. At 300 K so few carriers cross the gap that they aren't given.", "The highest power factor is sought among the dopings of 10¹⁷ to 10²¹ per cm³ that give the coefficient the carriers' own sign, and leave the Fermi level within 0.5 eV of the gap. At 900 K it is still rising at one of those limits.", "The remaining notes are on the crystal's structure and ground state.", "Without spin–orbit coupling, a narrow gap in r²SCAN of a compound of Sb, Te, Hg or Tl can be too wide as well as too narrow."]}, "run_times": {"this_property": ["r²SCAN+SOC single point with band energies, 2 runs (8 atoms, 72 k-points): 10 s (bands at 28 k-points) and 18 s (bands at 102 k-points) on 16 vCPUs (AMD EPYC).", "r²SCAN+SOC single point with band energies, 3 runs (8 atoms, 72 k-points): from 16 s (bands at 10 k-points) to 23 s (bands at 13 k-points) on 4 vCPUs (Intel Xeon), summing to 59 s.", "Gaussian-process model of a hybrid's correction to the bands, 3 runs: 1 s each on 4 vCPUs (Intel Xeon), summing to 3 s.", "HSE06+SOC single point with band energies, 2 runs (8 atoms, 50 k-points, light settings): 88 s (bands at 12 k-points) and 98 s (bands at 18 k-points) on 16 vCPUs (AMD EPYC).", "r²SCAN+SOC single point with band energies (8 atoms, 72 k-points, bands at 133 k-points): 38 s on 16 vCPUs (Intel Xeon).", "BoltzTraP2, band interpolation and Boltzmann transport, 3 runs (8 atoms, 10 bands): from 11 s (152 irreducible k-points) to 23 s (230 irreducible k-points) on 4 vCPUs (AMD EPYC), summing to 46 s.", "Together these used 74 vCPU-minutes."]}}